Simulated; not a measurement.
{"film": "amorphous LaAlO₃", "gas": "HCl", "bond": "Al–O", "reaction": "Al–O + HCl → Al–Cl + H–O", "method": "Plane-wave PAW DFT in VASP 6.6.1, at Γ, in fixed periodic cells with one molecule and no spin. The learned potential PET-MAD, with D3(BJ), proposed paths from each bond's roomiest sides, chose the bonds that DFT repeats, and chose the optimiser's steps. r²SCAN+rVV10 converged every minimum and saddle on its own forces at 400 eV, and relaxed down both sides of each saddle. Vibrations, and the energies that an outcome or a doubt quotes, are also at those settings. The other energies are single points at those structures, at 600 eV and with harder PAW datasets for most non-metals, in r²SCAN+rVV10, r²SCAN, rev-vdW-DF2 and PBE0-D3(BJ), of which the last three may prefer other structures. The top and the products were also tried as a triplet and with opposed spins, in r²SCAN+rVV10.", "cells": "The film is modelled by 6 periodic cells, with no surface, which were chosen from 8 for a low energy and a wide gap. First the learned potential PET-MAD-S 1.6 quenched them from the melt at a median of about 60 K/ps, with springs to keep hot anions from pairing. r²SCAN, in an earlier build of our DFT code, then aged each by keeping whichever of over 100 local disturbances lowered it, and r²SCAN+rVV10 relaxed it to zero stress. This record uses 3 of them, with their atoms relaxed again in VASP.", "atoms_in_a_cell": {"Al": 21, "La": 21, "O": 63}, "check_against_measurements": "These reactions missed our check against the literature, which is thin, and covers only H₂O and H₂ at Si–O, Ge–O, Si–Si and Si–N. With zero-point energies, r²SCAN+rVV10's lowest energies of reaction were 0.5 to 1.6 eV under four measured enthalpies, in silica, a sodium silicate and amorphous silicon, with one sign right. That mean error of 1.1 eV, or 530% of their size, misses both our first mark of 35% and the looser 0.3 eV that replaced it. Looking afterwards, we found each measured value between our lowest and typical ones, so these quickly made cells' most strained bonds are probably weaker than those that such measurements see. Only two of three measured orders were right, as H₂ came out harder to free from silicon than from its nitride. Two barriers met their mark of 25% on average, which says little: H₂'s release from silicon was 36% too high, and SiO₂'s typical barrier for H₂O matched a value that a model only extrapolates from the growth of cracks.", "known_errors": "In 14 such reactions of small molecules, all four functionals put the top too low against CCSD(T), by 0.16 to 0.23 eV on average (12 to 18%). So their agreement doesn't bound the error, and a rate may be 10³ to 10⁴ times too high at 25 °C, though tunnelling would raise the true one. Their energies of reaction were 0.03 to 0.05 eV off (4 to 8%). At 26 bonds in films, none of them a sulphide or selenide, our second DFT code agreed in r²SCAN+rVV10 to about 0.01 eV (1 to 2%). So did a 2×2×2 mesh, but for In₂O₃ and silicon's Si–Si, where it was 0.05 to 0.08 eV higher (3 to 13%). The search can miss the molecule's lowest pose near a bond, which leaves a barrier too low. The rest is by the learned potential. In a cell twice as wide, tops moved by 0.05 eV on average (3%) and products by 0.08 eV (13%), mostly down. The choice of random bonds leaves a typical value unsure by about 0.2 eV (11% of a top, and 27% of an energy of reaction), and a lowest value depends on these cells' few most strained bonds. The search is less sure in a film with a metal. In three of six such cases, twice the effort found a top or products 0.3 to 0.4 eV lower (about half the lowest values' mean size). It moved medians by up to 0.4 eV (45% of their mean size) for H₂O, and by up to 1.9 eV (160%) for HBr in Al₂O₃, so a large molecule's typical values in a dense film mean little.", "definitions": "The molecule H–Y splits across one of the film's bonds M–X, to give M–Y and X–H. Here M is Al, X is O, and Y is the molecule's Cl. At a metal, Y usually ends among several cations, of which M is only one and needn't be the nearest, so a film's different bonds can give much the same products. Energies over the free gas include the strain of making room in a cell of fixed volume, which a surface would spare, and which can outweigh the bonds' own energies in a dense film or for a large molecule. The molecule reacts alone, inside the film. A second molecule, a surface, a charge or a radical can lower the barrier greatly. Other reactions, as where H goes to an atom that isn't bonded to M, weren't searched, and may be easier or end lower. These products too may lie lower once they have moved further apart. The top is the path's highest saddle, and the barrier counts from the lowest minimum found before it, which is usually the intact molecule near the bond or bound to M. Its way through the film to that minimum isn't included, and may be the slower step. The potential also proposed other forms of the molecule and of the products near the path's two ends, and the ways between those and the path weren't followed. The energy of reaction is that of the products' lowest form found. Where the film relaxed lower once the gas was taken away, energies count from that. Rates are for one bond, by harmonic transition-state theory, with no tunnelling or back reaction. Only the molecule, M, X and X's own H vibrate, none more softly than 60 cm⁻¹. A prefactor goes with the barrier as given, and so holds the zero-point term. The rate at 1 bar is the rate once there times the chance that a molecule is there, in equilibrium with an ideal gas, and free energies have each gas at 1 bar. The film needn't last at these temperatures.", "search": "The cells have 257 such bonds. The potential searched 24 at random, and 24 more whose tops or products were their cell's lowest in a quicker look at the rest. At the random ones it found products that didn't last at 13, the molecule falling apart once it was put there at 9 and the molecule splitting at another bond first at 2. Those counts aren't DFT's.", "summary_eV": {"the lowest top over the free gas": {"note": "Of the 5 bonds studied, the molecule falls apart with no barrier once it's put there at 4 and splits at another bond first at 1. The lowest start with no barrier lies about 1.0 eV over the free gas, in r²SCAN+rVV10."}, "the barrier at the bond with the lowest top": {"note": "Of the 5 bonds studied, the molecule falls apart with no barrier once it's put there at 4 and splits at another bond first at 1."}, "the lowest energy of reaction": {"r²SCAN+rVV10": -1.54, "r²SCAN": -1.14, "rev-vdW-DF2": -1.36, "PBE0-D3(BJ)": -1.53, "note": "M and X stay bonded."}, "a typical top over the free gas": {"note": "Of the 3 typical bonds studied, the molecule falls apart with no barrier once it's put there at 3."}, "a typical barrier": {"note": "None is given at a metal, where it would mostly measure dragging a bound molecule from another cation to a crowded bond."}, "a typical energy of reaction": {"r²SCAN+rVV10": 0.75, "r²SCAN": 1.12, "rev-vdW-DF2": 0.8, "PBE0-D3(BJ)": 0.63, "note": "It's over 3 bonds. The potential found a path of this reaction's own at only 9 of 24 random bonds. M and X stay bonded at 3 of them. A doubt at one of them: With the gas taken from the path's start, the film relaxes to a form 1.38 eV over its first, so energies over the bare film may be too high by as much."}}, "methods_agree_on": {"the sign of the lowest energy of reaction": true, "the sign of a typical energy of reaction": true, "the order of their energies of reaction": true}, "bonds": [{"cell": 1, "atoms_M_and_X": [3, 84], "chosen_for": "being typical", "outcome": "Once put beside the bond, the molecule falls apart with no barrier. It was let go from a structure that the potential had relaxed with the molecule held together, which is no minimum, and which r²SCAN+rVV10 at 400 eV puts about 2.9 eV over the free gas. M and X stay bonded in the products.", "over_the_free_gas_and_the_bare_film_eV": {"products": {"r²SCAN+rVV10": 0.75, "r²SCAN": 1.11, "rev-vdW-DF2": 0.82, "PBE0-D3(BJ)": 0.57}}, "r²SCAN+rVV10": {"zero-point_energies_to_add_eV": {"products": 0.17}, "bare_film": {"M's_neighbours_Å": "O 1.74, O 1.76, O 1.76, O 1.78", "X's_neighbours_Å": "Al 1.76, Al 1.80, La 2.51", "angles_at_X_from_M_degrees": [120, 134], "distances_Å": {"M–X": 1.76}, "Bader_charges": {"M": 2.46, "X": -1.63}, "gap_at_Γ_eV": {"r²SCAN+rVV10": 3.95, "PBE0-D3(BJ)": 5.87}}, "products": {"distances_Å": {"M–X": 1.91, "M–Y": 2.38, "Y–H": 2.89, "X–H": 0.99}, "Bader_charges": {"M": 2.47, "X": -1.51, "Y": -0.82, "H": 0.64}, "Y's_neighbours_Å": "Al 2.38, Al 2.63, La 2.76, La 2.81, Al 2.85, La 3.08", "other_bonds_changed": {"made": {"Al–Cl(Y)": 1, "La–Cl(Y)": 3}}, "gap_at_Γ_eV": {"r²SCAN+rVV10": 3.96, "PBE0-D3(BJ)": 5.89}}, "atoms_about_M_in_the_products_Å": "Al(M) 0.00 0.00 0.00; O 0.51 0.54 1.59; O 1.20 -1.26 -0.33; O -1.47 -0.98 -0.33; O(X) 0.57 1.07 -1.47; Cl(Y) -1.60 1.76 0.18; H(H) -0.06 1.25 -2.21; Al 2.14 2.10 -1.41; O 2.85 1.99 0.15; La 1.99 -1.06 -2.68; La -3.05 0.46 -1.77; O -1.77 2.12 -2.89; O 0.21 3.82 1.15; La -0.68 3.81 -1.52; O 3.11 1.19 -2.50; O -4.23 0.66 0.34; O 1.59 3.56 -2.24; Al -1.53 4.04 1.49; O -2.70 2.93 2.27; Al -4.01 1.78 1.70; O 1.00 1.17 -4.79; O -2.11 4.65 -0.04", "rates": {"25 °C": {"free_energy_of_reaction_eV": 1.38}, "400 °C": {"free_energy_of_reaction_eV": 2.0}, "900 °C": {"free_energy_of_reaction_eV": 2.81}}}}, {"cell": 1, "atoms_M_and_X": [5, 92], "chosen_for": "being typical", "outcome": "Once put beside the bond, the molecule falls apart with no barrier. It was let go from a structure that the potential had relaxed with the molecule held together, which is no minimum, and which r²SCAN+rVV10 at 400 eV puts about 2.7 eV over the free gas. The products' lowest form is 0.43 eV under the path's own end. M and X stay bonded in the products.", "over_the_free_gas_and_the_bare_film_eV": {"products": {"r²SCAN+rVV10": 0.67, "r²SCAN": 1.03, "rev-vdW-DF2": 0.78, "PBE0-D3(BJ)": 0.4}}, "r²SCAN+rVV10": {"zero-point_energies_to_add_eV": {"products": 0.15}, "bare_film": {"M's_neighbours_Å": "O 1.72, O 1.73, O 1.78, O 1.80", "X's_neighbours_Å": "Al 1.73, Al 1.78, La 2.62, La 2.79", "angles_at_X_from_M_degrees": [84, 118, 131], "distances_Å": {"M–X": 1.73}, "Bader_charges": {"M": 2.46, "X": -1.62}, "gap_at_Γ_eV": {"r²SCAN+rVV10": 3.95, "PBE0-D3(BJ)": 5.87}}, "products": {"distances_Å": {"M–X": 1.85, "M–Y": 2.44, "Y–H": 3.75, "X–H": 1.01}, "Bader_charges": {"M": 2.47, "X": -1.52, "Y": -0.82, "H": 0.63}, "Y's_neighbours_Å": "Al 2.44, Al 2.78, Al 2.87, La 2.88, La 2.95, La 3.16", "other_bonds_changed": {"made": {"Al–O": 1, "La–O": 5, "La–Cl(Y)": 3}, "parted": {"Al–O": 1, "La–O": 4, "La–O(X)": 1}}, "gap_at_Γ_eV": {"r²SCAN+rVV10": 3.94, "PBE0-D3(BJ)": 5.86}}, "atoms_about_M_in_the_products_Å": "Al(M) 0.00 0.00 0.00; O 0.68 1.21 -1.01; O 1.26 0.05 1.24; O -1.14 0.16 1.38; O(X) -0.16 -1.72 -0.66; Cl(Y) -2.04 0.24 -1.31; H(H) 0.67 -2.29 -0.79; Al 0.15 -0.71 2.54; Al -1.01 -2.09 -2.43; La -1.08 3.03 -1.23; O 0.54 -1.73 -3.18; La 0.07 -3.82 1.16; O 1.59 -3.82 -0.68; O -2.09 -1.49 -3.68; O -1.69 -3.71 -1.98; Al -4.40 1.59 -0.41; La -3.73 0.42 -3.64", "rates": {"25 °C": {"free_energy_of_reaction_eV": 1.27}, "400 °C": {"free_energy_of_reaction_eV": 1.87}, "900 °C": {"free_energy_of_reaction_eV": 2.66}}}, "doubts": ["Some of these results are doubtful; see the notes after them."], "notes_on_the_results": {"doubts": ["With the gas taken from the path's start, the film relaxes to a form 1.38 eV over its first, so energies over the bare film may be too high by as much."]}}, {"cell": 2, "atoms_M_and_X": [6, 72], "chosen_for": "being typical", "no_result": "r²SCAN+rVV10 gave no result here. The products fell back."}, {"cell": 2, "atoms_M_and_X": [8, 76], "chosen_for": "a low top", "no_result": "r²SCAN+rVV10 gave no result here. The products didn't come to rest."}, {"cell": 2, "atoms_M_and_X": [10, 86], "chosen_for": "being typical", "outcome": "Once put beside the bond, the molecule falls apart with no barrier. It was let go from a structure that the potential had relaxed with the molecule held together, which is no minimum, and which r²SCAN+rVV10 at 400 eV puts about 2.3 eV over the free gas. M and X stay bonded in the products.", "over_the_free_gas_and_the_bare_film_eV": {"products": {"r²SCAN+rVV10": 0.81, "r²SCAN": 1.22, "rev-vdW-DF2": 0.81, "PBE0-D3(BJ)": 0.93}}, "r²SCAN+rVV10": {"zero-point_energies_to_add_eV": {"products": 0.16}, "bare_film": {"M's_neighbours_Å": "O 1.74, O 1.79, O 1.79, O 1.79", "X's_neighbours_Å": "Al 1.73, Al 1.79, La 2.60", "angles_at_X_from_M_degrees": [93, 126], "distances_Å": {"M–X": 1.79}, "Bader_charges": {"M": 2.47, "X": -1.63}, "gap_at_Γ_eV": {"r²SCAN+rVV10": 4.14, "PBE0-D3(BJ)": 6.0}}, "products": {"distances_Å": {"M–X": 1.95, "M–Y": 2.64, "Y–H": 2.68, "X–H": 1.0}, "Bader_charges": {"M": 2.47, "X": -1.54, "Y": -0.78, "H": 0.64}, "Y's_neighbours_Å": "Al 2.64, La 2.72, Al 2.87, La 3.01, La 3.46", "other_bonds_changed": {"made": {"La–O": 5, "La–Cl(Y)": 2}, "parted": {"La–O": 3}}, "gap_at_Γ_eV": {"r²SCAN+rVV10": 3.84, "PBE0-D3(BJ)": 5.65}}, "atoms_about_M_in_the_products_Å": "Al(M) 0.00 0.00 0.00; O 0.13 1.27 1.16; O 0.32 -1.67 0.55; O 1.36 0.17 -1.16; O(X) -1.42 0.25 -1.31; H(H) -2.10 0.96 -1.09; Cl(Y) -2.29 -0.28 1.28; Al -0.13 -2.93 -0.59; Al -2.38 -1.16 -1.92; O -1.21 -2.46 -1.95; La 0.35 1.77 -2.84; La -1.84 2.70 1.19; O -3.45 2.16 -0.75; O -3.73 -1.68 -0.93; O -1.89 2.59 -3.20; O -2.87 -0.90 -3.61; Al -2.84 3.32 -1.93; Al -4.41 -2.12 0.69; La -3.31 -1.34 3.58; O -5.11 -0.86 1.72", "rates": {"25 °C": {"free_energy_of_reaction_eV": 1.41}, "400 °C": {"free_energy_of_reaction_eV": 2.02}, "900 °C": {"free_energy_of_reaction_eV": 2.8}}}}, {"cell": 3, "atoms_M_and_X": [6, 65], "chosen_for": "a low top", "outcome": "Once put beside the bond, the molecule falls apart with no barrier. It was let go from a structure that the potential had relaxed with the molecule held together, which is no minimum, and which r²SCAN+rVV10 at 400 eV puts about 1.0 eV over the free gas. M and X stay bonded in the products.", "over_the_free_gas_and_the_bare_film_eV": {"products": {"r²SCAN+rVV10": -0.8, "r²SCAN": -0.44, "rev-vdW-DF2": -0.62, "PBE0-D3(BJ)": -1.0}}, "r²SCAN+rVV10": {"zero-point_energies_to_add_eV": {"products": 0.16}, "bare_film": {"M's_neighbours_Å": "O 1.74, O 1.76, O 1.76, O 1.78", "X's_neighbours_Å": "Al 1.74, Al 1.74, La 2.56", "angles_at_X_from_M_degrees": [114, 139], "distances_Å": {"M–X": 1.74}, "Bader_charges": {"M": 2.48, "X": -1.63}, "gap_at_Γ_eV": {"r²SCAN+rVV10": 4.15, "PBE0-D3(BJ)": 6.04}}, "products": {"distances_Å": {"M–X": 1.86, "M–Y": 2.78, "Y–H": 2.77, "X–H": 0.99}, "Bader_charges": {"M": 2.48, "X": -1.53, "Y": -0.78, "H": 0.64}, "Y's_neighbours_Å": "Al 2.78, La 2.86, La 2.88, La 3.27", "other_bonds_changed": {"made": {"La–Cl(Y)": 3}}, "gap_at_Γ_eV": {"r²SCAN+rVV10": 4.29, "PBE0-D3(BJ)": 6.16}}, "atoms_about_M_in_the_products_Å": "Al(M) 0.00 0.00 0.00; O -0.92 -1.42 -0.47; O 1.04 -0.84 1.15; O 0.82 1.04 -1.17; O(X) -1.58 0.95 0.28; H(H) -1.50 1.86 0.67; Cl(Y) 1.03 1.85 1.81; Al -3.17 0.76 -0.66; La -2.89 -0.98 1.96; O -0.09 3.82 -0.37; O -4.09 -0.51 0.03; O -2.07 3.38 1.69; La -1.09 2.07 3.71; O -3.39 1.31 2.70; O -3.96 2.23 -0.12; Al -1.43 4.53 0.55; Al -3.70 2.68 1.62; La 1.59 4.66 1.58", "rates": {"25 °C": {"free_energy_of_reaction_eV": -0.2}, "400 °C": {"free_energy_of_reaction_eV": 0.39}, "900 °C": {"free_energy_of_reaction_eV": 1.16}}}}, {"cell": 3, "atoms_M_and_X": [17, 95], "chosen_for": "a low top and low products", "outcome": "By DFT, the molecule splits at another bond first, so only these products are given, as DFT relaxed them from the potential's. M and X stay bonded in the products.", "over_the_free_gas_and_the_bare_film_eV": {"products": {"r²SCAN+rVV10": -1.54, "r²SCAN": -1.14, "rev-vdW-DF2": -1.36, "PBE0-D3(BJ)": -1.53}}, "r²SCAN+rVV10": {"zero-point_energies_to_add_eV": {"products": 0.12}, "bare_film": {"M's_neighbours_Å": "O 1.74, O 1.78, O 1.79, O 1.82", "X's_neighbours_Å": "Al 1.74, Al 1.75, La 2.55", "angles_at_X_from_M_degrees": [121, 143], "distances_Å": {"M–X": 1.74}, "Bader_charges": {"M": 2.48, "X": -1.62}, "gap_at_Γ_eV": {"r²SCAN+rVV10": 4.15, "PBE0-D3(BJ)": 6.04}}, "products": {"distances_Å": {"M–X": 1.8, "M–Y": 2.78, "Y–H": 2.87, "X–H": 1.07}, "Bader_charges": {"M": 2.48, "X": -1.57, "Y": -0.78, "H": 0.65}, "Y's_neighbours_Å": "Al 2.78, La 2.86, La 3.00, La 3.02", "other_bonds_changed": {"made": {"Al–O": 1, "La–Cl(Y)": 3, "La–O": 1}, "parted": {"Al–O": 1, "La–O": 1}}, "gap_at_Γ_eV": {"r²SCAN+rVV10": 4.24, "PBE0-D3(BJ)": 6.13}}, "atoms_about_M_in_the_products_Å": "Al(M) 0.00 0.00 0.00; O 1.47 -0.68 0.74; O -1.62 -0.01 0.78; O(X) 0.51 1.36 -1.06; O -0.47 -1.24 -1.22; H(H) 1.46 1.75 -0.79; Cl(Y) 0.15 2.17 1.72; O -1.88 0.90 -2.19; Al -0.59 2.14 -2.23; O 2.59 2.54 -0.49; O -1.18 3.60 -1.47; O -2.77 2.71 1.95; La 0.87 4.30 -0.05; O 0.06 2.18 -3.85; O 2.25 1.72 3.70; Al 2.99 2.94 -2.16; O 1.61 4.01 -2.55", "rates": {"25 °C": {"free_energy_of_reaction_eV": -0.98}, "400 °C": {"free_energy_of_reaction_eV": -0.37}, "900 °C": {"free_energy_of_reaction_eV": 0.41}}}}], "run_times": ["r²SCAN+rVV10 relaxation of the film alone, in VASP, 3 runs (105 atoms): 484 to 6,739 s each on 16 vCPUs (AMD EPYC, Intel Xeon).", "a search for the reaction's paths with the learned potential PET-MAD and D3(BJ), 3 runs (107 atoms): 4,310 to 6,817 s each on 8 vCPUs (AMD EPYC, Intel Xeon).", "r²SCAN+rVV10 search for the saddle and its two sides, in VASP, with the learned potential PET-MAD choosing the steps, 7 runs (107 atoms): 1,249 to 19,280 s each on 16 vCPUs (AMD EPYC, Intel Xeon).", "r²SCAN+rVV10 relaxation of the products, in VASP, with the learned potential PET-MAD choosing the steps, 7 runs (107 atoms): 474 to 1,691 s each on 16 vCPUs (AMD EPYC).", "single points in r²SCAN+rVV10, then rev-vdW-DF2, then r²SCAN, then PBE0-D3(BJ), in VASP, 9 runs (2 to 107 atoms): 176 to 11,596 s each on 16 vCPUs (AMD EPYC, Intel Xeon).", "r²SCAN+rVV10 vibrations of the reacting atoms, by finite differences, in VASP, 10 runs (105 to 107 atoms): 1,328 to 4,767 s each on 16 vCPUs (AMD EPYC, Intel Xeon).", "r²SCAN+rVV10 single points with no spin, opposed spins and as a triplet, in VASP, 4 runs (107 atoms): 2,165 to 3,754 s each on 16 vCPUs (AMD EPYC).", "r²SCAN+rVV10 relaxation of the film once the gas is taken out, in VASP, with the learned potential PET-MAD choosing the steps, 5 runs (105 atoms): 924 to 8,327 s each on 16 vCPUs (AMD EPYC, Intel Xeon).", "single points with other spins, in VASP, with no result as it passed its time limit: 10,804 s on 16 vCPUs (AMD EPYC).", "r²SCAN+rVV10 single points with no spin, opposed spins and as a triplet, in VASP (107 atoms): 1,062 s on 32 vCPUs (Intel Xeon).", "r²SCAN+rVV10 relaxation and vibrations of the free gas, in VASP (2 atoms): 303 s on 16 vCPUs (Intel Xeon)."]}